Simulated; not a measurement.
{"formula": "Np2H2Br3Cl", "space_group": "P3m1", "property": "effective masses", "method": {"name": "r²SCAN+rVV10 without spin–orbit coupling or phonons, as the bare bands' conductivity masses, averaged over each edge's carriers at 300 K", "program": "The DFT code and BoltzTraP2 26.3.1"}, "notes": ["A carrier's mass is the harmonic mean over directions.", "The distance to the next band is the least at one k-point, among the states within 0.1 eV of the edge.", "The masses are averaged over magnetic domains.", "A density-of-states mass is that of one band with both spins which would hold as many carriers.", "The moments are held in their order, which a real crystal may have lost at 300 K. Another order, even of nearly the same energy, can halve or double a heavy mass.", "Values are capped at 50 mₑ. A heavier mass is only rough, and the interpolation's noise can make it far too light.", "The magnetic cell is 4 times as large as the crystal's primitive cell. That folds the bands, so the next band can be the same one, brought from another wavevector.", "In reality an actinide's 5f bands are much changed by spin–orbit coupling and by correlation, which are left out, so the figures for any edge that is made of them are only a rough guide.", "The remaining notes are on the crystal's structure and ground state.", "A partly filled 5f shell has several states in r²SCAN, and a calculation can end in one that is up to 0.1 eV per atom above the lowest, with another gap and another ranking of the magnetic orders.", "The ground state's moments on neptunium are the spins alone, without the orbital moments that spin–orbit coupling brings. The real moments on neptunium, and their order, may be quite different, or they may vanish.", "r²SCAN puts the filled 5f levels of neptunium too high and the empty ones too low, so the real gap may be much wider than r²SCAN's, as it was by 1.5 to 2 eV in our tests of three dioxides.", "With spin–orbit coupling a gap in r²SCAN+rVV10 is usually too narrow, so it needn't be nearer the real one than the gap without.", "r²SCAN+rVV10 can choose the wrong magnetic order, or give one to a crystal that really has none."], "caution": "Some of these results are doubtful; see the notes after them.", "structure": {"cell": {"a": 3.945, "c": 13.733}, "sites": [["Np", "1a", 0, 0, 0], ["Np", "1a", 0, 0, 0.4883], ["H", "1b", "1/3", "2/3", 0.4922], ["H", "1c", "2/3", "1/3", 1.0003], ["Br", "1b", "1/3", "2/3", 0.143], ["Br", "1b", "1/3", "2/3", 0.8578], ["Br", "1c", "2/3", "1/3", 0.6318], ["Cl", "1c", "2/3", "1/3", 0.361]], "relaxed_in": "r²SCAN+rVV10", "starting_structure": "a calculated one from the Open Quantum Materials Database"}, "values": {"electron_mass_mₑ": 29, "electron_masses_by_direction_mₑ": {"in the ab plane": 19, "along c": "over 50"}, "electron_density_of_states_mass_mₑ": 18, "effective_density_of_conduction_states_at_300_K_per_cm3": 2e+21, "distance_to_the_next_conduction_band_of_its_spin_eV": 0.0, "distance_to_the_conduction_bottom_of_the_other_spin_eV": 0.04, "hole_mass_mₑ": 38, "hole_masses_by_direction_mₑ": {"in the ab plane": 26, "along c": "over 50"}, "hole_density_of_states_mass_mₑ": 14, "effective_density_of_valence_states_at_300_K_per_cm3": 1.4e+21, "distance_to_the_next_valence_band_of_its_spin_eV": 0.0, "distance_to_the_valence_top_of_the_other_spin_eV": 0.19}, "ground_state": {"method": "r²SCAN+rVV10", "program": "dft", "energy_above_hull_meV_per_atom": 0, "magnetic_order": "ferrimagnetic"}, "notes_on_the_results": {"notes": ["Electrons: 19.3 mₑ in the ab plane and 770 along c, with a harmonic mean of 28.6. Their density-of-states mass, that of one band with both spins which would hold as many carriers as all their valleys do, is 18.4 mₑ. At the edge's own wavevector, the next band of its spin lies 0.03 eV higher. Among the states within 0.1 eV of the edge, that vertical distance falls to zero. The other spin's edge lies about 0.04 eV higher.", "Holes: 25.8 mₑ in the ab plane and 1400 along c, with a harmonic mean of 38.3. Their density-of-states mass, that of one band with both spins which would hold as many carriers as all their valleys do, is 14.5 mₑ. At the edge's own wavevector, the next band of its spin lies 0.01 eV lower. Among the states within 0.1 eV of the edge, that vertical distance falls to zero. The other spin's edge lies about 0.19 eV lower.", "The gap of these bands, 1.61 eV, is well under HSE06's, 2.96, so their edges may be other states than the real ones, or have other shapes.", "The remaining notes are on the crystal's structure and ground state.", "In its magnetic order, a distortion shifts atoms by up to 0.09 Å, which is averaged out in the structure that is given."], "on_the_method": {"known_error": "We have no test on magnets or on bands as narrow as its electrons' and holes', whose masses depend strongly on the functional, and whose real carriers often hop as small polarons."}}, "run_times": {"this_property": ["r²SCAN+rVV10 single point with band energies, 7 runs (32 atoms, 72 k-points, spin-polarised): from 23 min (bands at 1 k-point) to 33 min (bands at 160 k-points) on 16 vCPUs, summing to 3.2 h.", "BoltzTraP2, band interpolation and Boltzmann transport (32 atoms, 56 bands, 155 irreducible k-points): 7 s on 4 vCPUs (Intel Xeon).", "Together these used 52 vCPU-hours."]}}